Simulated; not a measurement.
{"formula": "CaY2Pd2", "space_group": "P4/mbm", "property": "Bader charges", "method": {"name": "r²SCAN, with Bader's analysis of the density", "program": "our DFT code", "known_error": "In our tests on over 100 crystals, our DFT code's and VASP's mean charges of an element differed by 0.01 e in the median, and by about 0.3 e at most, in perchlorates, where our DFT code's match a calculation with all the electrons."}, "notes": ["A Bader charge is not an oxidation state: in a salt it's usually smaller, and in an alloy it also counts how the atoms share the space.", "Our own script averages the atoms' charges, and gives any maximum of the density on a bond between two like atoms of a non-metal or metalloid to those atoms.", "Electrons between the atoms, as in an electride, count as an atom's unless the density has a maximum there."], "structure": {"cell": {"a": 7.897, "c": 3.907}, "sites": [["Ca", "2a", 0, 0, 0], ["Y", "4h", 0.1585, 0.6585, 0.5], ["Pd", "4g", 0.3678, 0.8678, 0]], "relaxed_in": "r²SCAN", "starting_structure": "a calculated one from the Open Quantum Materials Database"}, "values": {"mean_charges_e": {"Ca": 1.08, "Y": 1.5, "Pd": -2.04}, "mean_basin_volumes_Å3": {"Ca": 17.1, "Y": 18.7, "Pd": 33.7}}, "ground_state": {"method": "r²SCAN", "program": "our DFT code", "energy_above_hull_meV_per_atom": 47, "magnetic_order": "none"}, "run_times": {"this_property": ["Our DFT code, r²SCAN single point with Bader charges (10 atoms, 350 k-points): 23 s on 4 vCPUs (AMD EPYC)."]}}